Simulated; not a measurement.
{"formula": "NaNpH2Cl8", "space_group": "P-1", "property": "orbital make-up of the electronic states", "method": {"name": "r²SCAN+rVV10, with Löwdin's projections of the states", "program": "our DFT code", "known_error": "In our tests on 61 crystals, our DFT code and VASP agreed within 0.05 eV on a centre and 1 point on a share nine times in ten, but another choice of orbitals often changes a share by 10 to 60% of itself, and typically moves a centre by 0.1 eV, or by 0.3 for an early metal's d and 0.7 for a metal's p."}, "notes": ["Our DFT code projects the states on free atoms' orbitals, made orthogonal by Löwdin's method, and our own script averages over energy, so counts and shares are approximate.", "A shell's centre is the mean energy of the middle 80% of its filled states, over all its element's atoms, and its marks are the means around their 10% and 90% points. Its count includes its share of the bonds, so a formally empty shell has one too.", "Energies are from the valence-band top, and states are counted down to −12 eV, or −17 for Np 6d and Cl 3p. A shell may have gaps between its marks, so its centre is a mean and needn't be a level. Weight in a distant band can pull a mark far out, and the centre too.", "In reality the 5f states of Np are much changed by spin–orbit coupling and by correlation, which are left out, so their figures are only a rough guide.", "The shares of the highest filled and the lowest empty state are means over any states that are degenerate with them. Those within 0.3 eV can differ, since a flatter band nearby can outweigh that state.", "The rest of the states lies in shells that aren't named, such as most elements' outer s, or in no orbital, as between the atoms. Most metals' empty p shells aren't projected on, so their neighbours' counts and shares take in part of that weight.", "The d shell of Np is wide enough to take in part of the neighbours' states, so its weight in the filled states can be too high.", "The remaining notes are on the crystal's structure and ground state.", "The crystal's structure is within 0.1 Å of space group C2/m.", "A partly filled 5f shell has several states in r²SCAN, and a calculation can end in one that is up to 0.1 eV per atom above the lowest, with another gap and another ranking of the magnetic orders.", "The ground state's moments on neptunium are the spins alone, without the orbital moments that spin–orbit coupling brings. The real moments on neptunium, and their order, may be quite different, or they may vanish.", "r²SCAN puts the filled 5f levels of neptunium too high and the empty ones too low, so the real gap may be much wider than r²SCAN's, as it was by 1.5 to 2 eV in our tests of three dioxides.", "With spin–orbit coupling a gap in r²SCAN+rVV10 is usually too narrow, so it needn't be nearer the real one than the gap without.", "r²SCAN+rVV10 can choose the wrong magnetic order, or give one to a crystal that really has none."], "caution": "The crystal's structure or ground state is in some doubt; see the notes after the results.", "values": {"filled_shells": {"Np 6d": {"electrons_per_atom": 2.4, "centre_eV": null, "lower_mark_eV": null, "upper_mark_eV": -2.3}, "Np 5f": {"electrons_per_atom": 3.8, "centre_eV": -1.25, "lower_mark_eV": -2.3, "upper_mark_eV": -0.1}, "H 1s": {"electrons_per_atom": 0.4, "centre_eV": -5.51, "lower_mark_eV": -5.6, "upper_mark_eV": -5.5}, "Cl 3p": {"electrons_per_atom": 5.3, "centre_eV": -2.1, "lower_mark_eV": -3.9, "upper_mark_eV": -1.1}}, "shares_within_0.3_eV_of_the_valence_band_top_percent": {"Np 5f": 72, "Cl 3p": 27, "the rest": 1}, "shares_within_0.3_eV_of_the_conduction_band_bottom_percent": {"Np 5f": 76, "Cl 3p": 22, "the rest": 1}, "shares_of_the_highest_filled_state_percent": {"Np 5f": 68, "Cl 3p": 31, "the rest": 1}, "shares_of_the_lowest_empty_state_percent": {"Np 5f": 74, "Cl 3p": 23, "the rest": 3}, "other_spins_edge_below_the_valence_band_top_eV": 0.86, "other_spins_edge_above_the_conduction_band_bottom_eV": 0.7, "top_and_bottom_have_opposite_spins": false}, "structure": {"cell": {"a": 6.292, "b": 6.329, "c": 7.856, "alpha": 89.39, "beta": 89.36, "gamma": 73.65}, "sites": [["Na", "1a", 0, 0, 0], ["Np", "1b", 0, 0, 0.5], ["H", "2i", 0.2852, 0.2834, 0.1767], ["Cl", "2i", 0.2345, 0.7631, 0.2709], ["Cl", "2i", 0.2346, 0.7627, 0.729], ["Cl", "2i", 0.2462, 0.2474, 0.4913], ["Cl", "2i", 0.28, 0.2775, 0.0121]], "relaxed_in": "r²SCAN+rVV10", "starting_structure": "a calculated one from the Alexandria database"}, "ground_state": {"method": "r²SCAN+rVV10", "program": "our DFT code", "energy_above_hull_meV_per_atom": 15, "magnetic_order": "ferromagnetic", "kind_of_order_is_decided_in_this_method": false}, "notes_on_the_results": {"notes": ["Part of Np 6d lies far down, among the s bands, which pull its lower mark down to −14.4 eV, and can pull its centre too, which comes out at −5.27 eV, so neither is given as a value.", "The remaining notes are on the crystal's structure and ground state.", "The crystal's relaxation moved far from the starting structure.", "The magnetic order is undecided, since the lowest states are too close to rank with confidence.", "The gap depends on the order: in r²SCAN+rVV10 and on the same k-points, another state, with opposed spins and no net moment, has a gap that is 0.07 eV wider."]}, "run_times": {"this_property": ["Our DFT code, r²SCAN+rVV10 single point with density of states (12 atoms, 4×4×4 k-mesh, 567-point k-mesh for the density of states, spin-polarised): 93 s on 16 vCPUs (AMD EPYC)."]}}